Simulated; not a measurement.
{"formula": "IrS2", "space_group": "Pnma", "property": "the gap in a hybrid whose share of exact exchange follows the crystal's screening", "method": {"name": "a dielectric-dependent hybrid, starting from the crystal as relaxed in r²SCAN", "program": "dft", "run_in": "DD-r²SCANH with spin–orbit coupling", "in_general": "DD-r²SCANH is r²SCAN with a share 1/ε∞ of exact exchange at every range. Elements beyond Ni bring spin–orbit coupling, except beside some lanthanides. Zero-point motion, narrowing wide gaps by up to 1 eV, is omitted. Allowing for both, over 39 solids (Riemelmoser et al., 2026, Nat. Commun. 17, 8323) its mean error was 0.1 eV for gaps under 4.5 eV and 0.4 above. HSE06 rivals it only below 2 eV. The DFT code gives the permittivity and the levels, and our own scripts find the band edges among them.", "caveats": ["This hybrid has no fitted number, but its authors chose r²SCAN as its base by agreement with measured band gaps, and this crystal may have been among those compared."]}, "notes": ["The DFT code calculated the crystal as relaxed in r²SCAN, with no atom moved, in the dielectric-dependent hybrid DD-r²SCANH, which here is r²SCAN with 6.8% exact exchange at every range."], "values": {"band_gap_by_DD-r²SCANH_in_eV": 0.94, "excess_of_the_least_direct_gap_over_the_band_gap_by_DD-r²SCANH_in_eV": 0.1, "electronic_permittivity_by_r²SCAN": 14.8}, "structure": {"cell": {"a": 19.947, "b": 3.58, "c": 5.655}, "sites": [["Ir", "4c", 0.0773, 0.25, 0.0733], ["Ir", "4c", 0.3039, 0.25, 0.0588], ["S", "4c", 0.1236, 0.25, 0.4531], ["S", "4c", 0.2633, 0.25, 0.6793], ["S", "4c", 0.3591, 0.25, 0.4366], ["S", "4c", 0.4914, 0.25, 0.7232]], "relaxed_in": "r²SCAN", "starting_structure": "a measured one from the Crystallography Open Database"}, "notes_on_the_results": {"notes": ["That share is the inverse of the electronic permittivity, which by perturbation theory in r²SCAN is 14.8, the mean of the principal values 13.1, 14.9 and 16.5.", "Band gap in DD-r²SCANH, with spin–orbit coupling: 0.94 eV, indirect, from a point near k = (0, 0.16, 0.18) to a point near k = (0, 0, 0.1). At their nearest, the two edges' k-points lie 0.29 Å⁻¹ apart. The least direct gap is 1.04 eV, at a point near k = (0, 0, 0.1). Without the coupling the band gap is 0.95 eV. The change that the coupling makes was found on a coarser k-mesh. Here k is in the reciprocal axes of the conventional cell."]}, "run_times": {"this_calculation": ["r²SCAN DFPT permittivity and Born charges with their ground state (24 atoms, 96 k-points, 640-point k-mesh for the field's response in a reduced basis): 12 min on 16 vCPUs (AMD EPYC).", "r²SCAN-based global hybrid single point, 2 runs (24 atoms, 42 k-points): 69 to 72 s each on 32 vCPUs (AMD EPYC).", "r²SCAN-based global hybrid single point, 2 runs (24 atoms, 15 k-points): 31 to 33 s each on 16 vCPUs (AMD EPYC).", "r²SCAN-based global hybrid single point with band energies (24 atoms, 42 k-points, bands at 9 k-points): 2.5 min on 32 vCPUs (AMD EPYC).", "r²SCAN-based global hybrid single point with band energies (24 atoms, 15 k-points, bands at 10 k-points): 93 s on 16 vCPUs (AMD EPYC).", "r²SCAN+SOC single point with band energies (24 atoms, 30 k-points, with a search for the band edges over many further k-points): 17 min on 16 vCPUs (AMD EPYC).", "r²SCAN-based global hybrid+SOC single point (24 atoms, 15 k-points): 2.6 min on 32 vCPUs (AMD EPYC).", "r²SCAN-based global hybrid+SOC single point with band energies (24 atoms, 15 k-points, bands at 3 k-points): 3.9 min on 32 vCPUs (AMD EPYC).", "Together these used 14 vCPU-hours."]}}